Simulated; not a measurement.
{"formula": "K4Cu4OCl10", "space_group": "C2/c", "property": "band gap", "method": {"name": "HSE06, without phonons or spin–orbit coupling", "program": "dft", "known_error": "In our tests on nine magnetic oxides of copper, HSE06's gap was always wider than the measured one, by 1.4 eV on average."}, "notes": ["HSE06's band edges were sought on its k-mesh, at points where the ground state's bands lie at or near their edges, and where its own levels pointed to a narrower gap. So a place that symmetry doesn't fix is usually taken from those bands, and is only rough.", "Excitations within a partly filled d shell can absorb light far below this gap.", "Coordinates of k are in the reciprocal axes of the conventional cell.", "The remaining notes are on the crystal's structure and ground state.", "r²SCAN can choose the wrong magnetic order, or give one to a crystal that really has none."], "values": {"band_gap_eV": 3.02, "gap_type": "indirect, but nearly direct", "valence_top_at": "Γ", "conduction_bottom_at": "zone-boundary point k = (0, 1, 0)", "least_direct_gap_eV": 3.04, "least_direct_gap_at": "near k = (0, 0.5, 0)", "sizes_of_the_largest_moments_within_atomic_spheres_μB": {"Cu": 0.69}}, "structure": {"cell": {"a": 14.677, "b": 14.939, "c": 8.897, "beta": 104.24}, "sites": [["K", "8f", 0.1276, 0.0758, 0.1305], ["K", "8f", 0.1567, 0.3741, 0.3772], ["Cu", "8f", 0.0627, 0.2079, 0.6313], ["Cu", "8f", 0.0941, 0.3564, 0.884], ["O", "4e", 0, 0.7175, 0.25], ["Cl", "4e", 0, 0.5225, 0.25], ["Cl", "4e", 0, 0.9146, 0.25], ["Cl", "8f", 0.0502, 0.2758, 0.0839], ["Cl", "8f", 0.1227, 0.1168, 0.4793], ["Cl", "8f", 0.1962, 0.2952, 0.7267], ["Cl", "8f", 0.2063, 0.4381, 0.0426]], "relaxed_in": "r²SCAN", "starting_structure": "a measured one from the Crystallography Open Database"}, "ground_state": {"method": "r²SCAN", "program": "dft", "energy_above_hull_meV_per_atom": 0, "band_gap_eV": 1.12, "magnetic_order": "antiferromagnetic"}, "run_times": {"this_property": ["HSE06 single point with band energies (38 atoms, 8 k-points, bands at 3 k-points, spin-polarised): 2.2 min on 32 vCPUs (AMD EPYC)."]}}